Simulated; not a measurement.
{"formula": "V2PdN", "space_group": "R3m", "property": "Bader charges", "method": {"name": "r²SCAN, with Bader's analysis of the density", "program": "our DFT code", "known_error": "In our tests on over 100 crystals, our DFT code's and VASP's mean charges of an element differed by 0.01 e in the median, and by about 0.3 e at most, in perchlorates, where our DFT code's match a calculation with all the electrons."}, "notes": ["Sites are numbered by element in the order of the structure's list, and are given only where an element's atoms differ by 0.05 e or more.", "A Bader charge is not an oxidation state: in a salt it's usually smaller, and in an alloy it also counts how the atoms share the space.", "Our own script averages the atoms' charges, and gives any maximum of the density on a bond between two like atoms of a non-metal or metalloid to those atoms.", "Electrons between the atoms, as in an electride, count as an atom's unless the density has a maximum there."], "values": {"mean_charges_e": {"V": 1.27, "Pd": -0.79, "N": -1.75}, "charges_of_unlike_sites_e": {"V1": 1.3, "V2": 1.24}, "mean_basin_volumes_Å3": {"V": 9.3, "Pd": 18.0, "N": 9.3}}, "structure": {"cell": {"a": 2.863, "c": 19.437}, "sites": [["V", "3a", 0, 0, 0], ["V", "3a", 0, 0, 0.2217], ["Pd", "3a", 0, 0, 0.4436], ["N", "3a", 0, 0, 0.6106]], "relaxed_in": "r²SCAN", "starting_structure": "a calculated one from the Alexandria database"}, "ground_state": {"method": "r²SCAN", "program": "our DFT code", "energy_above_hull_meV_per_atom": 77, "magnetic_order": "none"}, "run_times": {"this_property": ["Our DFT code, r²SCAN single point with Bader charges (4 atoms, 6,272 k-points): 56 s on 4 vCPUs (Intel Xeon)."]}}